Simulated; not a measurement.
{"formula": "Hf2Co3Ru", "space_group": "R-3m", "property": "Mössbauer parameters", "of": {"nucleus": "99Ru"}, "method": {"name": "r²SCAN", "program": "dft", "known_error": "In our tests its isomer shifts missed 11 measured ones by 0.06 mm/s on average, of a range of 1.9."}, "notes": ["The parameters are for atoms at rest. Velocities are for the γ ray of 89.4 keV. The coupling is eQVzz, for the excited level's tabulated quadrupole moment Q of +231 mb (Stone, IAEA, INDC(NDS)-0833, 2021).", "The hyperfine field rests on the calculated magnetic order, leaves out its orbital and dipolar parts, which can be as large, and isn't given as a value. In our tests on two oxides, with parallel spins, it was 0.9 and 2.9 times the measured one.", "The isomer shift is against Ru metal, from the density at the nucleus by a straight line that is fitted to the measured shifts of 11 sites. Four of those are complex ions, which we calculated in salts of our own choice. We haven't compared this nucleus's calculated couplings with measured ones.", "Spin–orbit coupling is left out, which can move the gradients at and beside Hf. In our tests it moved some heavy elements' by next to nothing, and Bi's in Bi₂Se₃ by over half.", "The gradients are those of the magnetic state, whose order, uneven filling of the orbitals or slight distortion can give a site a gradient or an asymmetry that the structure's symmetry forbids.", "The remaining notes are on the crystal's structure and ground state.", "r²SCAN puts the magnetic metals Cr, Fe and Co too low in energy beside many of their compounds, so one that has been made can seem unstable, most of all where that element is among its competing phases.", "r²SCAN can give a metal moments that are too large, or that the real one lacks, and can choose the wrong order."], "values": {"sites": {"Ru": {"isomer_shift_mm_per_s": 0.19, "quadrupole_coupling_mm_per_s": -0.6, "Vzz_1e21_V_per_m2": -7.74, "asymmetry": 0, "Vzz_axis": "along c", "contact_hyperfine_field_T": null}}}, "structure": {"cell": {"a": 4.888, "c": 12.524}, "sites": [["Hf", "6c", 0, 0, 0.3773], ["Ru", "3a", 0, 0, 0], ["Co", "9d", 0.5, 0, 0.5]], "relaxed_in": "r²SCAN", "starting_structure": "a guess, made by putting other elements into a known structure and scaling its cell"}, "ground_state": {"method": "r²SCAN", "program": "dft", "energy_above_hull_meV_per_atom": 123, "magnetic_order": "ferromagnetic"}, "notes_on_the_results": {"notes": ["At Ru the calculation gives a contact hyperfine field of −18.3 T, counted as positive along the crystal's net spin moment.", "By Löwdin's projections, Ru's d orbitals hold 7.43 electrons, and dxy + dx²−y² − (dxz + dyz)/2 − dz² is +0.03, with z along the axis of Vzz. These counts move charge from anions to cations, so they compare only between sites with like neighbours, and to about 0.03 electron. A positive imbalance makes Vzz more positive, but uneven p orbitals, which aren't counted, often outweigh it."]}, "run_times": {"this_property": ["r²SCAN single point with electric field gradients, 2 runs (6 atoms, spin-polarised): 42 s (13×13×13 k-mesh) and 76 s (17×17×17 k-mesh) on 16 vCPUs (AMD EPYC).", "r²SCAN single point (6 atoms, 1,024 k-points, spin-polarised): 75 s on 4 vCPUs (AMD EPYC).", "Together these used 36 vCPU-minutes."]}}